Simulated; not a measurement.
{"formula": "CaTe2O5", "space_group": "P2_1/c", "property": "point defect", "of": {"defect": "La on Ca's site"}, "method": {"name": "HSE06 supercell at one k-point, with the atoms held where r²SCAN left them after a search in PBEsol, and corrected for its size", "program": "VASP 6.6.1, with our DFT code for the band gap and the permittivities, and pydefect 0.10.1 for the correction"}, "notes": ["Charges from +1 to −1 were calculated, in a supercell of 64 atoms whose images lie 11.1 Å apart. There, at one mean-value k-point, away from Γ, VASP relaxed eleven defect structures with PBEsol, and then, with r²SCAN, the best at each charge that the defect held. A relaxation stops, often at its first step in the second functional, once it is predicted to gain under 4 meV more in the first or 8 meV in the second, and that gain is counted. One that runs out of steps may have up to 50 meV left. The size correction (after Kumagai and Oba) uses a static permittivity of 8.5 to 19.4 by axis.", "Where La has a partly filled d or f shell, its levels are less sure, since its structures and spins come from semilocal functionals, and a hybrid too can misplace such a shell.", "This La has its usual valence at a charge of +1, so at −1 the last electrons may be trapped on the host's atoms beside it. Only the nearest neighbours are listed, so longer bonds may be left out.", "The remaining notes are on the crystal's structure and ground state.", "The gap in r²SCAN is typically 20 to 30% too narrow, by our tests."], "caution": "Some of these results are doubtful; see the notes after them.", "values": {"host_band_gap_eV": 4.72, "stable_charges": [1, -1], "transition_levels": [{"charges": "+1/-1", "above_valence_band_eV": 3.71, "below_conduction_band_eV": 1.01}]}, "structure": {"cell": {"a": 9.469, "b": 5.735, "c": 11.093, "beta": 114.76}, "sites": [["Ca", "4e", 0.0221, 0.2012, 0.1396], ["Te", "4e", 0.2612, 0.6809, 0.2215], ["Te", "4e", 0.3492, 0.143, 0.4901], ["O", "4e", 0.1171, 0.6428, 0.5866], ["O", "4e", 0.1391, 0.511, 0.2855], ["O", "4e", 0.2043, 0.522, 0.8453], ["O", "4e", 0.2253, 0.0883, 0.5977], ["O", "4e", 0.4779, 0.6066, 0.0909]], "relaxed_in": "r²SCAN", "starting_structure": "a measured one from the Crystallography Open Database"}, "ground_state": {"method": "r²SCAN", "program": "our DFT code", "energy_above_hull_meV_per_atom": 0, "magnetic_order": "none"}, "notes_on_the_results": {"notes": ["VASP then ran HSE06 on four of the defect's structures and on the perfect cell, with the atoms held. Those are the states that were stable in r²SCAN or might become so, with any other spin that lay lowest in PBEsol but that neither of the two could hold, and the hybrid hasn't tested any other charge. The valence-band top is the perfect cell's highest level, moved by r²SCAN's step from its k-point to the true top, and the gap of 4.7 eV is HSE06's by our DFT code. These values leave out spin–orbit coupling, which hardly changes the ground state's gap.", "As the Fermi level rises through the gap, the defect's charge goes from +1 to −1. (+1/−1) lies 3.71 eV above the valence-band top and 1.01 eV below the conduction-band bottom. It takes more than one electron at once (negative U), and there the charge 0 lies 0.40 eV higher.", "Counting from the valence-band top, the study from r²SCAN's energies, in the same gap, has (+1/0) at 3.48 eV; (0/−1) unsettled at 3.74 eV. That study's energy at a charge of 0 isn't plain r²SCAN's, whose self-interaction tends to spread a carrier. The trapped electron's energy is taken from its orbital, as calculated in the same structure without that carrier.", "At a charge of +1, it has 7 O at 2.38 to 2.64 Å, where Ca had 7 O at 2.30 to 2.73 Å. At a charge of −1, it has 7 O at 2.32 to 2.74 Å, where Ca had 7 O at 2.30 to 2.73 Å.", "With self-interaction taken out, the study in r²SCAN traps an electron 1.23 eV from the conduction-band bottom, at a charge of 0. Methods can differ by half an eV or more on such a carrier, even on one structure.", "HSE06 often makes so wide a gap too narrow, by a few tenths of an eV or, in the widest, by over 2 eV, so levels may lie further from one edge or both than is given, and one just inside the true gap may be missed."], "on_the_method": {"known_error": "Twenty donors' levels were 0.13 eV from measured ones on average, but the eight deeper than 0.1 eV were 0.3 off and the worst 1.2."}}, "run_times": {"this_property": ["Our DFT code, r²SCAN single point (32 atoms, 16 k-points): 23 s on 4 vCPUs (Intel Xeon 6975P-C).", "Our DFT code, HSE06 single point with band energies (32 atoms, 12 k-points, bands at 1 k-point): 3.1 min on 16 vCPUs (AMD EPYC).", "Our DFT code, r²SCAN single point with band energies (32 atoms, 45 k-points, bands at 4 k-points): 37 s on 16 vCPUs (Intel Xeon).", "Our DFT code, r²SCAN DFPT Γ-point phonons, permittivity and Born charges with their ground state (32 atoms, 16 k-points, further k-points of its own for the field's response): 2.4 min on 16 vCPUs (Intel Xeon).", "pydefect, finite-size charge corrections, 20 runs: 2 to 3 s each on 4 vCPUs, summing to 47 s.", "Its runs, timed or not, include those on the perfect crystal, and the semilocal search for the defect's structures."]}}